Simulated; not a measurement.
{"step": "MoHCp2* → MoCp2* + H*", "abbreviations": {"Cp": "cyclopentadienyl, C5H5"}, "face": "Mo₅Si₃(110)", "about": "Part of a network of reactions for the thermal atomic layer deposition of Mo5Si3 on itself. The slab was cut from the crystal at rev-vdW-DF2's lattice (a = 9.661, c = 4.905 Å), and is 6.8 Å thick, with its lowest 39% of atoms held and Si outermost. In rev-vdW-DF2 it had the lowest surface energy of 18 endings of 3 low-index faces that aren't polar, each in its smallest cell, at chemical potentials midway between those of the film's equilibria with its two neighbouring solids. In rev-vdW-DF2's tests of this slab with Cl, CO and an adatom, a finer k-mesh than the energies' moved an energy of adsorption by up to 0.01 eV (0.7%), a wider cell (where the site was the same) by 0.010 eV (0.5%), and more held layers by 0.11 eV (5.8%), where the percentages are of those energies' mean size.", "method": "Plane-wave PAW DFT in our DFT code. rev-vdW-DF2 made the structures and vibrations, from starts that learned potentials proposed, and r²SCAN+rVV10, optB88-vdW and RPBE are single points on those structures. optB88-vdW is close kin to rev-vdW-DF2, so their agreement shows little, and RPBE has no dispersion, so it binds large fragments too weakly. A star marks what is adsorbed. Each fragment is alone in its cell on a clean face, where a film that grows is crowded and rough. Energies are electronic, with no zero-point energy unless they say so. The slab is Mo50Si40, with its lowest 35 atoms held, in a cell of 1.68 nm² by 25 Å, with a dipole correction. Its k-mesh is 2×2 shifted for structures and 3×3 shifted for energies, which are extrapolated from a Gaussian smearing of 0.2 eV. Each energy had a search for lower electronic states. rev-vdW-DF2's also tested for a magnet, and the other methods have spin only where it found one. Wavenumbers are with the slab held still, so by the reduced mass the stretch of a bond to one of its atoms is too low, by up to about half where that atom is much the lighter. Reactants and products are each at their lowest found, and apart, from runs that aren't among those timed here. Atoms count as bonded within 1.22 times the sum of their covalent radii plus 0.1 Å, and hollows of different stacking aren't told apart.", "search": "The learned potential PET-MAD began 18 scans and 40 guesses with the bonds half made, and refined the lowest, which it also tried at 24 other places. Another learned potential climbed from 32 copies of the lowest tops. A second search began from a low pose of MoHCp2* that DFT had relaxed. DFT tried 4 of the lowest paths, and a lower one may exist. Moves between sites and conformers are taken to be faster than the step. One calculator jumped between all these structures, which is the likely cause of any warning on its trajectory's energy.", "known_errors": ["Against 15 barriers of small molecules on Ru, Rh, Ir and NiAl, derived from measurements (three are those of functionals that match molecular beams, one of them RPBE), the mean absolute error was 0.41 eV (46% of the mean size) in rev-vdW-DF2, 0.50 (55%) in r²SCAN+rVV10, 0.35 (39%) in optB88-vdW and 0.16 (18%) in RPBE. On average rev-vdW-DF2 put the 7 from the gas 0.56 eV (77%) too low, the 5 splittings on the surface 0.29 eV (31%) too low and the 3 recombinations 0.28 eV (22%) too high. In rev-vdW-DF2, 29 differences between them of over 0.2 eV (0.87 on average) were 58% off, and 86% had the right sign. So rev-vdW-DF2 missed our pass mark (0.2 eV and 25%, with differences under 50% off and 85% right in sign). RPBE met it. Trends between faces are barely tested. No measured case had a halogen, a precursor or a large ligand, or was on Mo or a silicide.", "In all 26 whole reactions that were checked against tabulated enthalpies (of metal halides, carbonyls and RuO₄), all four methods put the way from the gaseous precursor to the film too far uphill, by a mean 1.6 to 1.9 eV a molecule (47% to 57% of the mean size). Their spread doesn't show this error, and how it's shared among the steps is unknown.", "A random 162 steps were searched again on PET-MAD alone, about three times as hard and from another seed. In rev-vdW-DF2 its top was over 0.1 eV lower (about 14% of a typical barrier) in 24, and that much higher in 11. Only 10 of the lower ones were converged saddles that lead to the products, and those were at most 0.5 eV lower.", "As a test of the program alone, VASP made r²SCAN+rVV10 single points on the same structures for 1099 steps of smaller fragments without spin. Its barriers differed from our DFT code's by a mean 0.004 eV (0.6% of their mean size), and by at most 0.03."], "outcome": "The top is a saddle that was converged on DFT's forces, with a negative curvature along its mode. DFT relaxations from its two sides gave the structures before and after it. Those could stop at 0.05 eV/Å, so either may be a shelf and no true minimum.", "top_above_the_reactants_eV": {"rev-vdW-DF2": 0.6, "r²SCAN+rVV10": 0.65, "optB88-vdW": 0.6, "RPBE": 0.62, "range": "0.05 eV, 8% of their mean size (0.05 eV without RPBE)"}, "reaction_energy_eV": {"rev-vdW-DF2": -0.55, "r²SCAN+rVV10": -0.57, "optB88-vdW": -0.58, "RPBE": -0.53, "range": "0.05 eV, 9% of their mean size (0.03 eV without RPBE)", "signs": "agree"}, "rates": {"about": "By transition-state theory, at kT/h over the highest in free energy of the top and the two sides, with no tunnelling, diffusion or count of equivalent paths. Where two fragments meet, a constant is per site, and is to be multiplied by both coverages. The adsorbate's atoms vibrate harmonically on a rigid slab, with imaginary modes and those under 50 cm⁻¹ raised to that, which understates the entropy of what is loosely bound.", "°C": [200, 300, 400], "forward": {"rev-vdW-DF2_zero_point_change_to_the_top_eV": -0.11, "rev-vdW-DF2_prefactor_over_the_top_at_300_°C_per_s": "8.2e+12", "log10_rate_constant_per_s": {"rev-vdW-DF2": [7.6, 8.6, 9.3], "r²SCAN+rVV10": [7.0, 8.1, 8.9], "optB88-vdW": [7.6, 8.6, 9.3], "RPBE": [7.4, 8.4, 9.1], "range": [0.6, 0.5, 0.4], "range_without_RPBE": [0.6, 0.5, 0.4]}}, "backward": {"rev-vdW-DF2_zero_point_change_to_the_top_eV": -0.07, "rev-vdW-DF2_prefactor_over_the_top_at_300_°C_per_s": "8.8e+12", "log10_rate_constant_per_s": {"rev-vdW-DF2": [1.4, 3.5, 4.9], "r²SCAN+rVV10": [0.7, 2.9, 4.4], "optB88-vdW": [1.1, 3.2, 4.7], "RPBE": [1.4, 3.5, 4.9], "range": [0.7, 0.6, 0.5], "range_without_RPBE": [0.7, 0.6, 0.5]}}}, "in_rev-vdW-DF2": {"apart": {"MoHCp2*": "Mo to 1 Mo and 2 Si; C to 2 Mo; H to 1 Mo", "MoCp2*": "Mo to 1 Mo and 2 Si; C to 2 Mo; H to 1 Mo", "H*": "H to 2 Mo"}, "along_the_path": {"before": {"eV_against_the_top_on_the_structures_mesh": -0.59, "parting_Mo1–H22_Å": 1.7, "bonded": "Mo to 1 Mo and 2 Si; C to 2 Mo; H to 1 Mo"}, "top": {"eV_against_the_top_on_the_structures_mesh": 0.0, "parting_Mo1–H22_Å": 2.32, "bonded": "Mo to 1 Mo and 2 Si; C to 2 Mo; H to 1 Mo; H to 1 Si"}, "after": {"eV_against_the_top_on_the_structures_mesh": -0.72, "parting_Mo1–H22_Å": 3.81, "bonded": "Mo to 1 Mo and 2 Si; C to 2 Mo; H to 1 Mo; H to 1 Si"}}, "at_the_top": {"bonds_to_the_slab_Å": {"Mo1–Si(s)": [2.49, 2.57], "Mo1–Mo(s)": [3.33], "C14–Mo(s)": [2.22, 2.43], "H15–Mo(s)": [1.94], "H22–Si(s)": [1.85]}, "own_bonds_Å": {"Mo1–C2": 2.3, "Mo1–C4": 2.29, "C2–C4": 1.43, "Mo1–C6": 2.31, "C4–C6": 1.43, "Mo1–C8": 2.35, "C6–C8": 1.42, "Mo1–C10": 2.34, "C2–C10": 1.43, "C8–C10": 1.43, "Mo1–C12": 2.49, "C12–C14": 1.5, "C14–H15": 1.19, "Mo1–C16": 2.52, "C14–C16": 1.5, "Mo1–C18": 2.32, "C16–C18": 1.4, "Mo1–C20": 2.29, "C12–C20": 1.41, "C18–C20": 1.44}, "bader_charge_e": -0.32, "bader_charges_e": {"Mo1": 0.89, "C2": -0.13, "C4": -0.12, "C6": -0.13, "C8": -0.12, "C10": -0.13, "C12": -0.13, "C14": -0.31, "C16": -0.12, "C18": -0.13, "C20": -0.14}, "work_function_eV": {"clean": 4.94, "with_it": 3.75}, "d_band_centre_of_the_bonded_atoms_when_clean_eV": -0.32, "largest_move_of_a_slab_atom_Å": 0.18, "wavenumbers_cm-1": "975i 64 71 76 92 131 165 181 191 232 236 247 350 361 363 397 566 579 583 586 719 748 781 788 800 800 810 816 818 838 850 862 890 900 911 944 967 990 998 1033 1038 1046 1047 1086 1104 1109 1241 1246 1325 1349 1355 1372 1395 1401 1409 1414 2073 3083 3089 3095 3106 3120 3129 3132 3139 3147", "structure_Å": "Mo1 0.00 0.00 2.10; C2 1.69 -0.61 3.53; H3 2.53 0.04 3.76; C4 0.45 -0.70 4.23; H5 0.17 -0.11 5.10; C6 -0.35 -1.71 3.61; H7 -1.35 -2.02 3.90; C8 0.41 -2.27 2.54; H9 0.11 -3.11 1.91; C10 1.66 -1.59 2.49; H11 2.48 -1.82 1.80; C12 -0.27 2.46 1.87; H13 0.56 3.12 1.59; C14 -1.49 2.24 1.03; H15 -2.15 3.23 1.03; C16 -2.20 1.22 1.87; H17 -3.13 0.73 1.58; C18 -1.68 1.20 3.17; H19 -2.11 0.68 4.02; C20 -0.46 1.97 3.17; H21 0.17 2.18 4.03; H22 2.01 0.93 1.40; Mo(s) -0.89 1.24 -0.85; Si(s) 1.24 -0.06 -0.05; Si(s) -0.97 -1.24 0.07; Mo(s) -2.21 3.54 -0.89; Si(s) 3.29 1.19 0.10"}}, "notes": ["Whatever has over nine atoms other than H is in a wider cell than the rest. Each energy is taken against its own cell's clean slab."], "run_times": ["a search for a fragment's poses with the learned potential PET-MAD (112 atoms): 2,040 s on 16 vCPUs (Intel Xeon).", "a search for a step's saddles with the learned potential PET-MAD, 2 runs (112 atoms): 888 to 1,125 s each on 16 vCPUs (AMD EPYC).", "rev-vdW-DF2 search for a saddle and its ends in our DFT code, with the learned potential PET-MAD choosing the steps, 3 runs (112 atoms): 677 to 5,904 s each on 16 vCPUs (AMD EPYC, Intel Xeon).", "rev-vdW-DF2 relaxation of a slab in our DFT code (90 atoms): 49 s on 16 vCPUs (AMD EPYC).", "rev-vdW-DF2 single point on a slab in our DFT code, with a search for lower electronic states, 3 runs (90 to 112 atoms): 79 to 846 s each on 16 vCPUs (AMD EPYC, Intel Xeon).", "r²SCAN+rVV10 single point on a slab in our DFT code, with a search for lower electronic states, 2 runs (90 to 112 atoms): 182 to 311 s each on 16 vCPUs (AMD EPYC, Intel Xeon).", "optB88-vdW single point on a slab in our DFT code, with a search for lower electronic states, 2 runs (90 to 112 atoms): 178 to 248 s each on 16 vCPUs (Intel Xeon).", "RPBE single point on a slab in our DFT code, with a search for lower electronic states, 2 runs (90 to 112 atoms): 86 to 105 s each on 16 vCPUs (AMD EPYC, Intel Xeon).", "searches for saddles and their ends with a learned potential, and not DFT (112 atoms): 31 s on one shared H100.", "rev-vdW-DF2 force constants of an adsorbate by finite differences in our DFT code, 4 runs (112 atoms): 624 to 1,239 s each on 16 vCPUs (AMD EPYC, Intel Xeon)."]}